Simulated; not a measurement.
{"formula": "Co2(OH)3Cl", "space_group": "C2/m", "property": "electric field gradients and quadrupole couplings", "method": {"name": "r²SCAN+U (U = 2.3 eV on Co)", "program": "dft", "known_error": "In our tests on 74 crystals, none a known magnet or with a U, 83 quadrupole couplings lay typically 10% from the measured ones, but small ones can be far off, and in four salts with nearly degenerate d orbitals Fe's Mössbauer splittings were mostly 1.6 to 3 times too large."}, "notes": ["The gradients are for atoms at rest. Vzz is the tensor's principal value of largest size. A coupling is the size of eQVzz/h, for the isotope's tabulated quadrupole moment Q (Stone, IAEA, INDC(NDS)-0833, 2021). A site's number counts its element's sites in the structure's order.", "The gradients are those of the magnetic state, whose order, uneven filling of the orbitals or slight distortion can give a site a gradient or an asymmetry that the structure's symmetry forbids. Where it makes a site's atoms differ, the largest is given. An NQR line leaves out the hyperfine field of that order, which would split it.", "Our tests had no ²H. Where water or a CH₃, NH₃ or NH₄ group turns, a measured coupling is an average, and can be far smaller.", "The remaining notes are on the crystal's structure and ground state.", "In our tests on oxides, the gap in r²SCAN with a U missed measured ones by 0.5 eV on average, and was about as often too wide as too narrow.", "r²SCAN+U can choose the wrong magnetic order, or give one to a crystal that really has none.", "With a U, an order of the d orbitals can distort a crystal far more than it really does."], "caution": "Some of these results are doubtful; see the notes after them.", "values": {"sites": {"Co1": {"Vzz_1e21_V_per_m2": 9.06, "asymmetry": 0.93, "isotope": "59Co", "quadrupole_coupling_size_MHz": 92.0, "highest_NQR_line_MHz": 17.9}, "Co2": {"Vzz_1e21_V_per_m2": -8.46, "asymmetry": 0.64, "isotope": "59Co", "quadrupole_coupling_size_MHz": 85.9, "highest_NQR_line_MHz": 17.6}, "Co3": {"Vzz_1e21_V_per_m2": -8.26, "asymmetry": 0.64, "isotope": "59Co", "quadrupole_coupling_size_MHz": 83.8, "highest_NQR_line_MHz": 17.2}, "O1": {"Vzz_1e21_V_per_m2": 10.5, "asymmetry": 0.17, "isotope": "17O", "quadrupole_coupling_size_MHz": 6.52, "highest_NQR_line_MHz": 1.95}, "O2": {"Vzz_1e21_V_per_m2": 10.2, "asymmetry": 0.18, "isotope": "17O", "quadrupole_coupling_size_MHz": 6.34, "highest_NQR_line_MHz": 1.89}, "H1": {"Vzz_1e21_V_per_m2": 4.24, "asymmetry": 0.01, "isotope": "2H", "quadrupole_coupling_size_MHz": 0.293, "highest_NQR_line_MHz": 0.221}, "H2": {"Vzz_1e21_V_per_m2": 4.23, "asymmetry": 0.01, "isotope": "2H", "quadrupole_coupling_size_MHz": 0.292, "highest_NQR_line_MHz": 0.22}, "Cl": {"Vzz_1e21_V_per_m2": 2.01, "asymmetry": 0.01, "Vzz_axis": "at 41° to the line to its nearest atom, an H", "isotope": "35Cl", "quadrupole_coupling_size_MHz": 3.96, "highest_NQR_line_MHz": 1.98}}}, "structure": {"cell": {"a": 10.385, "b": 6.887, "c": 6.219, "beta": 118.01}, "sites": [["Co", "2a", 0, 0, 0], ["Co", "2c", 0, 0, 0.5], ["Co", "4e", 0.25, 0.25, 0], ["O", "4i", 0.2322, 0, 0.1624], ["O", "8j", 0.0329, 0.1964, 0.7708], ["H", "4i", 0.2732, 0, 0.3376], ["H", "8j", 0.0341, 0.3042, 0.2716], ["Cl", "4i", 0.2827, 0, 0.7149]], "relaxed_in": "r²SCAN+U (U = 2.3 eV on Co)", "starting_structure": "a calculated one from the Materials Cloud three-dimensional crystals database, as copied in the data set Massive Atomic Diversity"}, "ground_state": {"method": "r²SCAN+U", "program": "dft", "energy_above_hull_meV_per_atom": 0, "magnetic_order": "ferrimagnetic", "kind_of_order_is_decided_in_this_method": false}, "notes_on_the_results": {"notes": ["By Löwdin's projections, Cl's p orbital along the axis of Vzz holds 1.85 electrons, and the two across it 1.89 each on average. These counts move charge from anions to cations, so they compare only between sites with like neighbours, and to about 0.03 electron. In our tests an imbalance of under 0.2 electron followed the gradient poorly.", "Where the asymmetry is near 1, Vzz's sign and axis say little.", "The remaining notes are on the crystal's structure and ground state.", "The crystal's structure is within 0.1 Å of space group R-3m.", "The crystal's relaxation began in space group R-3m with 18 atoms in the primitive cell, and didn't keep that symmetry.", "The magnetic order is undecided, since the lowest states are too close to rank with confidence.", "The electrons with a U may settle in several states, and this is the lowest that a search found in this cell."]}, "run_times": {"this_property": ["r²SCAN+U single point with electric field gradients (18 atoms, 192 k-points, spin-polarised): 28 s on 16 vCPUs (AMD EPYC).", "r²SCAN+U single point (18 atoms, 192 k-points, spin-polarised): 32 s on 16 vCPUs (AMD EPYC).", "Together these used 16 vCPU-minutes."]}}